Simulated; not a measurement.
{"material": "amorphous Si₈₉Sr₁₁ oxide", "nominal_atomic_percent": {"O": 65.4, "Si": 30.8, "Sr": 3.81}, "how_its_cells_were_made": "The learned potential PET-MAD-S 1.6 cooled 6 melts of about 101 atoms (starting temperature 3900 to 4500 K) at 86 to 99 K/ps, with its pressure corrected to DFT's, to 45% of their starting temperature, and then to 300 K in a few ps. VASP, in r²SCAN+rVV10 without spin, then relaxed each glass's atoms and volume at 0 K. Springs kept the hot anions from pairing. So fast a quench leaves more disorder than a real glass has, and the composition may really crystallise or unmix.", "cell": "Number 4 of 6. One cell's values scatter about the glass's.", "atoms_in_the_cell": {"O": 65, "Si": 31, "Sr": 3}, "structure": {"method": "A learned potential's quench, last relaxed in r²SCAN+rVV10 by our DFT code.", "cubic_cell_side_angstrom": 11.334, "positions_angstrom": {"O": [[4.73, 0.21, 6.76], [1.29, 4.54, 0.54], [6.4, 10.67, 1.78], [4.55, 2.75, 9.3], [9.52, 5.11, 3.84], [2.8, 5.9, 8.35], [0.33, 6.96, 1.39], [4.37, 7.48, 9.73], [4.93, 6.0, 0.52], [10.75, 3.68, 2.1], [9.33, 5.04, 8.81], [7.11, 8.82, 3.57], [11.01, 7.01, 7.87], [2.41, 7.37, 3.53], [7.12, 6.45, 1.83], [4.26, 8.31, 5.07], [1.33, 10.52, 10.57], [7.69, 3.96, 5.43], [3.12, 1.14, 10.77], [2.03, 2.74, 5.52], [2.17, 6.76, 10.81], [8.72, 1.93, 6.95], [2.34, 10.46, 6.27], [6.67, 3.32, 7.77], [4.26, 4.22, 7.21], [0.88, 5.1, 3.84], [6.9, 7.16, 10.63], [6.36, 1.83, 5.58], [5.6, 5.17, 9.39], [0.24, 0.77, 6.13], [5.53, 1.7, 2.33], [6.69, 8.52, 6.18], [8.03, 1.38, 1.31], [3.37, 3.16, 3.05], [1.89, 8.28, 8.67], [0.14, 4.35, 7.51], [4.38, 9.12, 7.48], [7.54, 6.51, 4.75], [4.81, 6.57, 3.14], [10.28, 8.32, 3.07], [4.53, 9.13, 2.72], [9.13, 7.77, 0.76], [9.43, 5.72, 6.35], [0.11, 9.88, 4.83], [1.11, 1.34, 8.98], [10.07, 11.28, 10.57], [5.69, 4.3, 2.43], [0.09, 9.69, 7.41], [3.11, 10.99, 8.74], [4.28, 3.16, 0.55], [10.86, 8.8, 9.78], [5.79, 1.13, 11.14], [2.6, 5.87, 5.71], [11.0, 9.55, 0.95], [8.61, 5.3, 0.02], [11.02, 6.02, 10.44], [10.8, 2.95, 4.63], [5.85, 10.82, 4.41], [0.64, 1.82, 0.72], [10.43, 3.52, 10.78], [1.39, 1.35, 3.73], [4.94, 6.65, 6.89], [3.95, 1.17, 4.56], [9.19, 8.52, 5.33], [0.33, 7.3, 5.12]], "Si": [[10.4, 5.5, 7.62], [5.13, 8.18, 6.41], [5.64, 5.84, 1.98], [1.56, 6.4, 4.55], [0.62, 1.94, 5.07], [9.8, 4.96, 10.34], [3.61, 10.53, 7.32], [2.81, 7.17, 9.4], [5.35, 3.88, 8.43], [10.52, 8.11, 1.51], [0.91, 6.07, 0.17], [6.54, 0.91, 1.28], [7.66, 8.11, 4.93], [7.45, 2.7, 6.45], [3.96, 7.86, 3.56], [2.79, 2.13, 4.13], [10.65, 8.47, 4.62], [0.21, 3.3, 0.7], [8.52, 5.28, 5.12], [11.11, 10.1, 10.71], [0.27, 8.39, 8.41], [5.45, 6.45, 10.38], [2.09, 0.38, 9.79], [0.73, 10.53, 6.19], [4.47, 1.99, 10.77], [3.64, 5.72, 6.95], [4.72, 3.07, 2.1], [5.29, 0.69, 5.32], [5.96, 9.89, 3.1], [10.84, 4.25, 3.59], [7.95, 6.71, 0.47]], "Sr": [[10.01, 1.69, 8.89], [2.06, 3.26, 8.07], [10.16, 0.62, 1.66]]}}, "density": {"method": "The volume that VASP's r²SCAN+rVV10 gave after the learned potential's quench.", "known_error": "It was 4% from the measured density (root mean square) in 45 oxide glasses and dense films.", "g_per_cm3": 2.48}, "thermal_conductivity": {"method": "Calculated by the harmonic theory of Allen and Feldman, in r²SCAN+rVV10 without spin, by our plane-wave PAW DFT code. That relaxed the cell's atoms again at its volume, to 0.003 eV/Å, and found its force constants by perturbation theory, at 500 eV and Γ. They were interpolated to 4×4×4 wavevectors, with the long-ranged forces of the Born charges. A mode's diffusivity sums its couplings to the others by the heat flux, and we gave that sum's delta function a Gaussian's standard deviation of 1.5 meV, which is four spacings of the lower half of the modes. The modes have Bose–Einstein statistics, and the structure is frozen at every temperature. Anharmonicity, the long free paths of sound waves, any electrons' heat and a film's interfaces are left out.", "known_error": "It usually reads low, and it failed its check on films. For about 55 bulk oxide glasses at room temperature, it gave a median 0.8 of the measured value, and 0.65 to 1.1 for eight in ten. About a quarter of those were measured as diffusivities, which we multiplied by our own heat capacities. For 19 oxide and nitride films the median was 0.8 too, but that range was 0.5 to 1.6, and it predicted the changes between one laboratory's films no better than assuming none. In–Zn and In–Ga–Zn oxides read 0.45 to 0.75, and no oxide of Hf or Zr could be checked. Other temperatures are nearly unchecked, and the cold values can be much lower still, as Si₃N₄'s was at 100 K.", "at_300_k_w_per_m_k": 0.844, "along_x_y_and_z_at_300_k_w_per_m_k": [0.84, 0.869, 0.823], "by_temperature_w_per_m_k": {"100 K": 0.419, "150 K": 0.582, "200 K": 0.697, "250 K": 0.781, "300 K": 0.844, "400 K": 0.932, "500 K": 0.988, "600 K": 1.02}}, "dielectric_response": {"method": "Perturbation theory in r²SCAN+rVV10 by our DFT code, on a shifted 2×2×2 mesh, with the ions' part from the harmonic modes at Γ. One soft mode can dominate that part in a cell.", "known_error": "These weren't themselves checked against measurements. In 356 oxide cells both constants were a median 2% above those of a method in VASP, whose static constant erred by about 25% against measured oxides. That one was 1.6 to 1.8 times too high for five of nine films with much La or Zr, and only 0.4 to 0.6 of the four highest measured constants, those of Nb₂O₅, SrTa₂O₆, LaLuO₃ and a bismuth borate.", "electronic_dielectric_constant": 2.25, "static_dielectric_constant": 4.86, "mean_born_charges_e": {"O": -1.63, "Si": 3.19, "Sr": 2.36}}, "run_times": ["r²SCAN+rVV10 relaxation, perturbation theory with a field and Allen–Feldman sums in our DFT code (99 atoms): 402 s on 16 vCPUs (AMD EPYC)."]}